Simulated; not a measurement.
{"formula": "Sr2Cu5Au12", "space_group": "R-3m", "property": "Bader charges", "method": {"name": "r²SCAN, with Bader's analysis of the density", "program": "our DFT code", "known_error": "In our tests on over 100 crystals, our DFT code's and VASP's mean charges of an element differed by 0.01 e in the median, and by about 0.3 e at most, in perchlorates, where our DFT code's match a calculation with all the electrons."}, "notes": ["Sites are numbered by element in the order of the structure's list, and are given only where an element's atoms differ by 0.05 e or more.", "A Bader charge is not an oxidation state: in a salt it's usually smaller, and in an alloy it also counts how the atoms share the space.", "Our own script averages the atoms' charges, and gives any maximum of the density on a bond between two like atoms of a non-metal or metalloid to those atoms.", "Electrons between the atoms, as in an electride, count as an atom's unless the density has a maximum there.", "The values leave out spin–orbit coupling."], "structure": {"cell": {"a": 9.339, "c": 13.755}, "sites": [["Sr", "6c", 0, 0, 0.3458], ["Cu", "6c", 0, 0, 0.0922], ["Cu", "9d", 0.5, 0, 0.5], ["Au", "18f", 0.3, 0, 0], ["Au", "18h", 0.1544, 0.8456, 0.1801]], "relaxed_in": "r²SCAN", "starting_structure": "a calculated one from the Alexandria database"}, "values": {"mean_charges_e": {"Sr": 1.49, "Cu": 0.29, "Au": -0.37}, "charges_of_unlike_sites_e": {"Cu1": 0.25, "Cu2": 0.32, "Au1": -0.33, "Au2": -0.41}, "mean_basin_volumes_Å3": {"Sr": 18.2, "Cu": 12.4, "Au": 20.7}}, "ground_state": {"method": "r²SCAN", "program": "our DFT code", "energy_above_hull_meV_per_atom": 36, "magnetic_order": "none"}, "run_times": {"this_property": ["Our DFT code, r²SCAN single point with Bader charges (19 atoms, 7×7×7 k-mesh): 42 s on 16 vCPUs (Intel Xeon)."]}}